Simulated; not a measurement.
{"formula": "Ni2Ga3", "space_group": "P-3m1", "property": "electric field gradients and quadrupole couplings", "method": {"name": "r²SCAN", "program": "dft", "known_error": "In our tests on 74 crystals, 83 quadrupole couplings of various elements lay typically 10% from the measured ones, and within 25% four times in five, though small ones can be far off."}, "notes": ["The gradients are for atoms at rest. Vzz is the tensor's principal value of largest size. A coupling is the size of eQVzz/h, for the isotope's tabulated quadrupole moment Q (Stone, IAEA, INDC(NDS)-0833, 2021). A site's number counts its element's sites in the structure's order."], "caution": "Some of these results are doubtful; see the notes after them.", "values": {"sites": {"Ni": {"Vzz_1e21_V_per_m2": null}, "Ga1": {"Vzz_1e21_V_per_m2": 13.8, "asymmetry": 0.0, "Vzz_axis": "along c", "isotope": "69Ga", "quadrupole_coupling_size_MHz": 57.2, "highest_NQR_line_MHz": 28.6}, "Ga2": {"Vzz_1e21_V_per_m2": -8.08, "asymmetry": 0.0, "Vzz_axis": "along c (towards a neighbouring Ni)", "isotope": "69Ga", "quadrupole_coupling_size_MHz": 33.4, "highest_NQR_line_MHz": 16.7}}}, "structure": {"cell": {"a": 4.024, "c": 4.846}, "sites": [["Ni", "2d", "1/3", "2/3", 0.1419], ["Ga", "1a", 0, 0, 0], ["Ga", "2d", "1/3", "2/3", 0.6406]], "relaxed_in": "r²SCAN", "starting_structure": "a measured one from the Crystallography Open Database"}, "ground_state": {"method": "r²SCAN", "program": "dft", "energy_above_hull_meV_per_atom": 0, "magnetic_order": "none"}, "notes_on_the_results": {"notes": ["In 10²¹ V/m², Vzz comes out as −0.15 (asymmetry 0.00) at Ni. That isn't given as a value, since it changes much with the k-points.", "By Löwdin's projections, Ga1's p orbital along the axis of Vzz holds 0.56 electrons, and the two across it 0.86 each on average; Ga2's p orbital along the axis of Vzz holds 0.87 electrons, and the two across it 0.71 each on average. These counts move charge from anions to cations, so they compare only between sites with like neighbours, and to about 0.03 electron. They can explain a change of tens of percent in a gradient, but no smaller one."]}, "run_times": {"this_property": ["r²SCAN single point with electric field gradients (5 atoms, 6,174 k-points): 6 s on 16 vCPUs (AMD EPYC).", "r²SCAN single point with electric field gradients (5 atoms, 3,159 k-points): 12 s on 4 vCPUs (AMD EPYC).", "r²SCAN single point (5 atoms, 1,470 k-points): 17 s on 4 vCPUs (AMD EPYC).", "Together these used 3.5 vCPU-minutes."]}}